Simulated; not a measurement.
{"formula": "YTaO4", "space_group": "C2/c", "property": "spin–orbit splittings at the band edges", "method": {"name": "r²SCAN with spin–orbit coupling", "program": "dft", "known_error": "In our tests on 11 semiconductors with no atom heavier than tellurium, r²SCAN's split-off energies were typically 5% under the measured ones (in Carrier and Wei, arXiv:cond-mat/0403409), while its gaps are usually too narrow, and its spin splittings have had only one test against measurement (Sakano et al., arXiv:1205.3005)."}, "notes": ["The bands, and so the gap, were made self-consistent with spin–orbit coupling, with no atom moved.", "The crystal has an inversion, which with time reversal keeps every level twofold, so no band's spins are split.", "Coordinates of k are in the reciprocal axes of the conventional cell.", "The remaining notes are on the crystal's structure and ground state.", "In a wide-gap oxide of Ti, V, Nb, Ta, Mo or W, the gap in r²SCAN is typically 0 to 15% below the measured edge of absorption, by our tests."], "structure": {"cell": {"a": 6.991, "b": 10.968, "c": 5.06, "beta": 130.66}, "sites": [["Y", "4e", 0, 0.1315, 0.25], ["Ta", "4e", 0, 0.6019, 0.25], ["O", "8f", 0.1575, 0.2903, 0.6608], ["O", "8f", 0.2426, 0.4685, 0.2117]], "relaxed_in": "r²SCAN", "starting_structure": "a calculated one from the Materials Project"}, "values": {"r²SCAN_gap_without_the_coupling_eV": 4.66, "r²SCAN_gap_with_the_coupling_eV": 4.65, "valence_top_at": "Γ", "conduction_bottom_at": "near k = (0.09, 0.01, 0.36)", "valence_spin_splitting_meV": 0, "valence_spin_splitting_coefficient_α_eV_Å": 0, "conduction_spin_splitting_meV": 0, "conduction_spin_splitting_coefficient_α_eV_Å": 0}, "measured": ["Measured: band gap 5.0 eV (transmittance).", "Measured: optical gap 5.0 eV (single crystal, absorption edge from Tauc plots of polarized transmittance)."], "ground_state": {"method": "r²SCAN", "program": "dft", "energy_above_hull_meV_per_atom": 0, "magnetic_order": "none"}, "notes_on_the_results": {"notes": ["Without the coupling, neither edge is a threefold level that lies clear of the other bands, so no split-off energy is given."]}, "run_times": {"this_property": ["r²SCAN+SOC single point with band energies (12 atoms, 75 k-points, with a search for the band edges): 67 s on 16 vCPUs (AMD EPYC)."]}}